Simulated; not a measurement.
{"formula": "Nb3O7F", "space_group": "Cmmm", "property": "orbital make-up of the electronic states", "method": {"name": "r²SCAN, with Löwdin's projections of the states", "program": "our DFT code", "known_error": "In our tests on 61 crystals, our DFT code and VASP agreed within 0.05 eV on a centre and 1 point on a share nine times in ten, but another choice of orbitals often changes a share by 10 to 60% of itself, and typically moves a centre by 0.1 eV, or by 0.3 for an early metal's d and 0.7 for a metal's p."}, "notes": ["Our DFT code projects the states on free atoms' orbitals, made orthogonal by Löwdin's method, and our own script averages over energy, so counts and shares are approximate.", "A shell's centre is the mean energy of the middle 80% of its filled states, over all its element's atoms, and its marks are the means around their 10% and 90% points. Its count includes its share of the bonds, so a formally empty shell has one too.", "What a shell has below the lowest energy that is counted, as in the 2s bands of N, O and F, is left out, so its count can be short.", "Energies are from the valence-band top, and states are counted down to −12 eV. A shell may have gaps between its marks, so its centre is a mean and needn't be a level. Weight in a distant band can pull a mark far out, and the centre too.", "The shares of the highest filled and the lowest empty state are means over any states that are degenerate with them. Those within 0.3 eV can differ, since a flatter band nearby can outweigh that state.", "The rest of the states lies in shells that aren't named, such as most elements' outer s, or in no orbital, as between the atoms. Most metals' empty p shells aren't projected on, so their neighbours' counts and shares take in part of that weight.", "The remaining notes are on the crystal's structure and ground state.", "The gap in r²SCAN is typically 20 to 30% too narrow, by our tests."], "caution": "The crystal's structure or ground state is in some doubt; see the notes after the results.", "values": {"filled_shells": {"Nb 4d": {"electrons_per_atom": 2.4, "centre_eV": -4.17, "lower_mark_eV": -6.3, "upper_mark_eV": -2.0}, "O 2p": {"electrons_per_atom": 4.8, "centre_eV": -2.68, "lower_mark_eV": -5.2, "upper_mark_eV": -0.8}, "F 2p": {"electrons_per_atom": 5.5, "centre_eV": -6.52, "lower_mark_eV": -8.4, "upper_mark_eV": -4.7}}, "shares_within_0.3_eV_of_the_valence_band_top_percent": {"O 2p": 98, "Nb 4d": 1, "the rest": 1}, "shares_within_0.3_eV_of_the_conduction_band_bottom_percent": {"Nb 4d": 96, "O 2p": 2, "F 2p": 1, "the rest": 1}, "shares_of_the_highest_filled_state_percent": {"O 2p": 99, "Nb 4d": 1, "the rest": 1}, "shares_of_the_lowest_empty_state_percent": {"Nb 4d": 100}}, "structure": {"cell": {"a": 3.836, "b": 20.79, "c": 3.923}, "sites": [["Nb", "2a", 0, 0, 0], ["Nb", "4i", 0, 0.184, 0], ["O", "2b", 0.5, 0, 0], ["O", "4i", 0, 0.0928, 0], ["O", "4i", 0, 0.2904, 0], ["O", "4j", 0, 0.1844, 0.5], ["F", "2d", 0, 0, 0.5]], "relaxed_in": "r²SCAN", "starting_structure": "a calculated one from the Materials Project"}, "ground_state": {"method": "r²SCAN", "program": "our DFT code", "energy_above_hull_meV_per_atom": 76, "magnetic_order": "none"}, "notes_on_the_results": {"notes": ["The remaining notes are on the crystal's structure and ground state.", "Another structure of this formula, one built by analogy with a form of Np₃O₇F, in space group Cm, lies 75 meV per atom below the crystal."]}, "run_times": {"this_property": ["Our DFT code, r²SCAN single point with density of states (11 atoms, 7×7×7 k-mesh, 3,150-point k-mesh for the density of states): 14 s on 16 vCPUs (AMD EPYC)."]}}